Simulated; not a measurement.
{"formula": "SrZr(PO4)2", "space_group": "P-1", "property": "point defect", "of": {"defect": "Cl on O's site", "site": ["O", "2i", 0.3105, 0.8971, 0.5778]}, "method": {"name": "r²SCAN supercell at one k-point, searched from several starting structures in PBEsol, corrected for its size, and set against HSE06's band edges", "program": "VASP 6.6.1, with our DFT code for the band edges and the permittivity, and pydefect 0.10.1 for the correction"}, "notes": ["The remaining notes are on the crystal's structure and ground state.", "The gap in r²SCAN is typically 20 to 30% too narrow, by our tests."], "caution": "Some of these results are doubtful; see the notes after them.", "values": {"host_band_gap_eV": 6.1, "stable_charges": [1, -1], "transition_levels": [{"charges": "+1/-1", "above_valence_band_eV": 4.34, "below_conduction_band_eV": 1.75}], "formation_energy_with_fermi_level_at_valence_band_top_eV": {"+1": -1.31, "0": 3.74, "-1": 7.38}, "formation_energy_with_fermi_level_in_mid_gap_eV": 1.74, "growth_for_these_energies": {"favours_the_defect": "most", "chemical_potentials_from_elements_at_0_K_eV": {"Cl": -2.68, "O": -3.51}, "in_equilibrium_with": ["elemental P", "solid Sr₃(PO₄)₂ from the Materials Project", "solid Sr₂P₂O₇ from the Materials Project", "solid Sr₅(PO₄)₃Cl from the Materials Project"]}}, "structure": {"cell": {"a": 5.143, "b": 7.753, "c": 7.911, "alpha": 92.6, "beta": 95.97, "gamma": 90.35}, "sites": [["Sr", "2i", 0.1988, 0.0241, 0.2705], ["Zr", "2i", 0.1614, 0.5268, 0.2224], ["P", "2i", 0.2847, 0.2492, 0.872], ["P", "2i", 0.2995, 0.7098, 0.6251], ["O", "2i", 0.0617, 0.6858, 0.7281], ["O", "2i", 0.0878, 0.2574, 0.7091], ["O", "2i", 0.192, 0.4175, 0.9663], ["O", "2i", 0.2387, 0.0872, 0.961], ["O", "2i", 0.2697, 0.5803, 0.4732], ["O", "2i", 0.3105, 0.8971, 0.5778], ["O", "2i", 0.4301, 0.7266, 0.1679], ["O", "2i", 0.4518, 0.3335, 0.2594]], "relaxed_in": "r²SCAN", "starting_structure": "a calculated one from the Materials Project"}, "ground_state": {"method": "r²SCAN", "program": "our DFT code", "energy_above_hull_meV_per_atom": 5, "magnetic_order": "none"}, "notes_on_the_results": {"notes": ["Charges from +1 to −1 were calculated, in a supercell of 96 atoms whose images lie 10.8 Å apart. There, at one mean-value k-point, away from Γ, VASP relaxed 13 defect structures with PBEsol, and then, with r²SCAN, the best at each charge that the defect held. A relaxation stops, often at its first step in the second functional, once it is predicted to gain under 4 meV more in the first or 8 meV in the second, and that gain is counted. One that runs out of steps may have up to 50 meV left. The size correction (after Kumagai and Oba) uses a static permittivity of 8.6 to 11.8 by axis. Of three sites it is on the one that is lowest at a charge of +1, by 0.94 and 1.51 eV in PBEsol. Its other charges were started only there, and on another site its levels may differ. Of the eight sites that O has, only three were calculated.", "Aligned by the mean electrostatic potential, HSE06's valence-band top lies 0.82 eV below r²SCAN's, and its conduction-band bottom 0.43 eV above r²SCAN's, whose gap is 4.85 eV with the supercell's settings. Unless it is said below, a deep level stays put while those edges move, so its depth changes by that edge's shift.", "The level (+1/−1) takes more than one electron at once (negative U), and there the charge 0 lies 0.70 eV higher.", "At a charge of +1, it has 1 P at 2.04 Å, where O had 1 P at 1.52 Å, and lies 0.3 Å off the site. At a charge of −1, it has 3 Sr at 2.75 to 2.97 Å, 7 O at 2.80 to 3.28 Å and 2 P at 3.13 to 3.18 Å, where O had 1 P at 1.52 Å, 5 O at 2.49 to 3.37 Å and 3 Sr at 2.67 to 3.05 Å, and lies 0.7 Å off the site, and one P atom has moved 1.0 Å away from the defect's site.", "These energies put the crystal 5 meV per atom above its competing phases of other formulas, which is within the functional's error, so it is taken as level with them, which narrows the chemical potentials' range or fixes them.", "Cl₂ and O₂ are taken as no richer than at 1000 K and 1 bar, and all else is at 0 K. With the Fermi level less than 1.31 eV above the valence-band top its energy is below zero, so it would form until it had pushed the Fermi level back.", "Only the nearest neighbours are listed, so longer bonds may be left out. HSE06 often makes so wide a gap too narrow, by a few tenths of an eV or, in the widest, by over 2 eV, so levels may lie further from one edge or both than is given, and one just inside the true gap may be missed. The edges' error also passes into the formation energies of charged states, and of those with a shallow or localised carrier."], "on_the_method": {"known_error": "Twenty donors' levels were 0.15 eV from measured ones on average, but the seven deeper than 0.1 eV were 0.4 off and the worst 1.4; formation energies were 0.5 eV off for Schottky and Frenkel pairs, nearly all in halides, and a like calculation of neutral oxygen vacancies was 0.8 eV off."}}, "run_times": {"this_property": ["Our DFT code, r²SCAN single point (24 atoms, 36 k-points): 18 s on 4 vCPUs (Intel Xeon).", "Our DFT code, HSE06 single point with band energies (24 atoms, 16 k-points, bands at 2 k-points): 95 s on 16 vCPUs (AMD EPYC).", "Our DFT code, r²SCAN single point with band energies (24 atoms, 64 k-points, bands at 4 k-points): 11 s on 16 vCPUs (AMD EPYC).", "Our DFT code, r²SCAN DFPT Γ-point phonons, permittivity and Born charges with their ground state (24 atoms, 36 k-points, further k-points of its own for the field's response): 63 s on 16 vCPUs (AMD EPYC).", "pydefect, finite-size charge corrections, 12 runs: 2 to 3 s each on 4 vCPUs (AMD EPYC), summing to 29 s.", "Its runs, timed or not, include those on the perfect crystal, and any on an element, but not those behind its hull of competing phases."]}}